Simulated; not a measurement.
{"material": "amorphous SiO₂/largely crystalline HfO₂ with an oxide layer of 50% Ca and 50% Pb", "family": "dipole layers between amorphous silica and largely crystalline hafnia", "design": {"dopant": "Ca", "codopant": "Pb", "share": 50}, "added_cations_1e14_per_cm2": {"Ca": 3.63, "Pb": 3.63}, "method": "Learned potentials made this structure. NEP89 quenched the two films, and PET-MAD relaxed them, and then, with every mass set to 25 u, melted the middle of the stack at 5000 K, held it at 3200 K for 4.5 ps, cooled it to 1400 K in 9 ps and then to 100 K, and relaxed it. r²SCAN at 500 eV (PAW, Γ point, dipole correction) then relaxed it for up to 12 steps, towards 0.12 eV/Å. Atoms tagged 0 stayed where the potentials put them, and those tagged 2 moved as one body. The undoped stacks' and crystalline oxides' values were calculated beforehand in the DFT code, with the same PAW files. A threshold shift is the vacuum step of a blank, which is the same stack with a layer of HfO₂, less this stack's.", "check_against_measurements": "This method missed its check: for six elements, differences between mean shifts were 0.32 V off, where 0.25 was allowed and predicting no change gives 0.44. That supports a large change's direction, and not its size. The other quantities are unchecked. No measured shift was compared for Ca. No measured shift was compared for Pb.", "limits": "There is no silicon channel, gate metal or fixed charge, and the layer was put at the interface by hand. The potentials have no explicit long-range electrostatics. PET-MAD's energies favour large dipoles more than r²SCAN's do, so it probably exaggerates differences between layers. The slab's free faces can set its gap. The melt's height is fixed by an assumed volume for each oxide, which the added thickness mostly repeats.", "note": "This is one small glass. Its step scatters from glass to glass by 0.6 to 1.2 V, depending on the layer, so only the mean of many is a prediction. A state's shares are as the DFT code divides it among the atoms, and another division would give other shares.", "zero_of_the_shifts": "The blank only adds HfO₂ to HfO₂, which should shift nothing, yet its vacuum step lies 0.26 ± 0.05 V from that of the stack with no layer, for an unknown cause. So the zero of these shifts is unsure by about that much, and those from the blank were mostly more negative than the measured ones.", "threshold_shift_of_all_cells_V": {"mean": -0.841, "standard_error": 0.073, "cells": 128, "mean_from_the_stack_with_no_layer": -0.576}, "r2SCAN": {"vacuum_step_hafnia_less_silica_eV": 1.384, "slab_gap_eV": 2.908, "highest_filled_state_shares": {"O": 0.95, "Si": 0.0, "Hf": 0.05, "Pb": 0.0, "Ca": 0.0}, "lowest_empty_state_shares": {"O": 0.67, "Si": 0.21, "Hf": 0.0, "Pb": 0.0, "Ca": 0.11}, "threshold_shift_V": -2.401, "largest_force_left_eV_per_angstrom": 0.272, "dopants": {"Ca": {"effective_coordination_number": 4.42, "oxygen_bond_angstrom": 2.32, "share_of_its_oxygens_on_Si": 0.79, "share_of_its_oxygens_on_Hf": 0.26}, "Pb": {"effective_coordination_number": 3.17, "oxygen_bond_angstrom": 2.32, "share_of_its_oxygens_on_Si": 0.69, "share_of_its_oxygens_on_Hf": 0.46}}, "Si_O_Si_bridges": 41, "oxygens_on_one_Si": 14, "O_O_bonds": 0}, "structure_from_the_learned_potentials": {"cell_angstrom": [10.5, 10.5, 29.0], "elements": "O Si O O O Si Si Si Si O O Si O O O O Si O O O O O O Si O Si O O O O O Si O O O O Si O O Si O O Si O Si Si O O O Si Si Si Si O Si Si O Si O O O Si Si O O O O O O O O O O Hf O O O Hf Hf Hf O O O Hf O O O O Hf Hf Hf Hf O Hf Hf O O O O O Hf Hf O O O Hf Hf Hf O O O O O O O Hf O O O O O O O Hf O O Hf Hf Hf O O Hf O O O O Hf O O O O O O Hf O Pb Pb Ca O Ca O O O O Pb Ca O Pb O Ca", "tags": "1001110111111100000110001101011101111010101110000101000111010000011100012222111221212111111121221122212122212222111211122112121221112211221122121111111111111111", "positions_angstrom": [[6.073, 2.102, 12.342], [4.524, 10.298, 5.741], [1.972, 4.996, 6.287], [3.185, 10.394, 9.74], [5.186, 4.563, 12.471], [5.773, 3.413, 11.477], [3.104, 3.962, 6.858], [9.594, 7.294, 11.943], [7.442, 1.664, 13.2], [1.107, 8.824, 9.817], [0.037, 6.68, 13.034], [1.903, 9.929, 10.707], [2.038, 3.224, 10.339], [7.15, 3.895, 10.706], [4.598, 0.019, 7.379], [3.506, 0.895, 5.078], [0.924, 6.164, 6.753], [7.426, 4.479, 6.134], [9.435, 8.549, 8.451], [5.376, 4.099, 20.215], [8.052, 6.688, 12.137], [1.912, 10.171, 6.683], [0.801, 6.593, 8.322], [9.848, 1.529, 6.086], [2.416, 9.283, 12.093], [0.214, 3.684, 16.494], [3.828, 8.836, 5.517], [8.024, 0.449, 12.272], [4.62, 3.964, 6.19], [3.528, 5.518, 10.685], [5.402, 7.019, 11.597], [0.086, 7.723, 9.245], [3.237, 8.404, 8.036], [4.185, 0.54, 14.549], [1.084, 2.896, 12.815], [3.402, 6.428, 13.312], [1.818, 2.144, 11.62], [7.57, 10.186, 7.335], [8.4, 2.861, 13.442], [2.565, 8.672, 6.561], [9.603, 8.941, 11.881], [9.697, 3.078, 6.492], [5.505, 0.609, 15.521], [7.258, 8.778, 10.905], [6.928, 7.222, 11.088], [2.15, 1.126, 5.961], [9.974, 0.565, 7.399], [9.91, 5.659, 6.369], [6.497, 2.114, 6.722], [3.33, 4.052, 9.926], [7.138, 0.727, 6.151], [8.437, 9.87, 11.188], [8.919, 4.444, 6.84], [8.658, 4.427, 8.459], [4.135, 9.626, 8.664], [7.312, 4.71, 9.327], [5.28, 8.778, 9.321], [4.306, 5.91, 12.152], [6.092, 4.233, 8.337], [1.081, 0.821, 10.952], [2.488, 2.455, 6.857], [8.942, 10.105, 8.217], [6.124, 3.7, 6.793], [1.508, 7.546, 6.079], [8.492, 1.073, 5.306], [6.981, 6.297, 9.68], [8.754, 0.103, 9.764], [9.933, 6.826, 10.414], [3.309, 4.565, 8.323], [6.03, 0.002, 5.205], [0.724, 1.404, 5.229], [4.668, 3.206, 10.292], [3.658, 2.724, 22.104], [5.408, 3.841, 22.385], [0.161, 5.251, 21.903], [5.401, 5.212, 23.854], [1.965, 6.618, 19.791], [7.202, 0.258, 19.837], [7.107, 5.466, 19.698], [7.161, 1.258, 23.495], [7.159, 0.001, 21.913], [1.942, 1.346, 20.171], [1.907, 10.462, 23.867], [5.404, 2.686, 18.342], [7.156, 7.975, 22.096], [7.136, 9.308, 18.501], [1.899, 9.325, 20.219], [1.617, 2.812, 16.51], [1.864, 8.1, 18.298], [3.625, 0.174, 19.795], [0.148, 5.58, 19.72], [1.983, 2.711, 18.638], [3.646, 5.252, 21.903], [8.881, 2.8, 18.634], [8.912, 3.84, 22.388], [8.905, 5.214, 23.855], [5.464, 1.356, 19.867], [5.432, 6.657, 20.011], [8.914, 10.462, 23.865], [5.409, 10.462, 23.868], [5.406, 9.092, 22.395], [3.71, 5.437, 19.729], [3.655, 0.0, 21.911], [3.258, 1.686, 12.205], [0.161, 2.725, 22.106], [3.652, 6.503, 23.489], [1.909, 3.842, 22.392], [0.197, 0.221, 19.839], [0.16, 0.002, 21.907], [0.154, 7.976, 22.099], [5.412, 2.405, 23.914], [1.901, 7.655, 23.918], [8.963, 4.132, 20.205], [3.843, 6.753, 18.046], [7.392, 1.476, 18.112], [3.66, 1.255, 23.495], [5.357, 1.971, 16.392], [8.809, 6.611, 19.867], [3.659, 9.279, 18.315], [1.911, 2.404, 23.922], [5.406, 7.652, 23.917], [2.039, 7.7, 16.229], [8.889, 1.385, 20.147], [7.153, 6.505, 23.484], [7.108, 4.018, 18.292], [7.151, 5.251, 21.899], [5.395, 8.152, 18.639], [8.906, 9.093, 22.391], [0.16, 1.254, 23.495], [0.185, 4.231, 18.111], [5.35, 9.354, 20.303], [8.97, 8.178, 18.448], [7.162, 2.726, 22.101], [8.902, 7.655, 23.916], [0.216, 9.445, 18.242], [1.897, 4.11, 20.189], [1.904, 9.093, 22.392], [3.654, 7.976, 22.105], [7.018, 6.906, 17.919], [3.71, 4.062, 18.207], [1.905, 5.213, 23.865], [8.91, 2.405, 23.922], [8.999, 9.338, 20.227], [0.154, 6.507, 23.488], [0.387, 4.833, 15.411], [3.079, 2.624, 14.555], [4.506, 10.34, 12.389], [4.654, 6.766, 8.974], [3.57, 1.548, 18.278], [8.506, 0.537, 16.336], [0.103, 6.925, 18.182], [0.163, 1.696, 18.447], [8.792, 8.762, 16.435], [6.898, 0.892, 14.553], [3.056, 5.773, 16.139], [1.742, 7.861, 13.915], [9.348, 2.791, 16.49], [7.092, 7.74, 15.697], [5.895, 9.69, 16.179], [10.014, 4.354, 13.455]]}, "structure_after_r2SCAN": {"cell_angstrom": [10.5, 10.5, 29.0], "elements": "O Si O O O Si Si Si Si O O Si O O O O Si O O O O O O Si O Si O O O O O Si O O O O Si O O Si O O Si O Si Si O O O Si Si Si Si O Si Si O Si O O O Si Si O O O O O O O O O O Hf O O O Hf Hf Hf O O O Hf O O O O Hf Hf Hf Hf O Hf Hf O O O O O Hf Hf O O O Hf Hf Hf O O O O O O O Hf O O O O O O O Hf O O Hf Hf Hf O O Hf O O O O Hf O O O O O O Hf O Pb Pb Ca O Ca O O O O Pb Ca O Pb O Ca", "tags": "1001110111111100000110001101011101111010101110000101000111010000011100012222111221212111111121221122212122212222111211122112121221112211221122121111111111111111", "positions_angstrom": [[6.097, 2.114, 12.319], [4.524, 10.298, 5.741], [1.972, 4.996, 6.287], [3.189, 10.394, 9.722], [5.231, 4.626, 12.437], [5.809, 3.445, 11.475], [3.104, 3.962, 6.858], [9.546, 7.289, 11.964], [7.528, 1.726, 13.135], [1.118, 8.836, 9.769], [-0.093, 6.672, 13.119], [1.9, 9.923, 10.694], [2.076, 3.139, 10.263], [7.171, 3.942, 10.695], [4.598, 0.019, 7.379], [3.506, 0.895, 5.078], [0.924, 6.164, 6.753], [7.426, 4.479, 6.134], [9.435, 8.549, 8.451], [5.966, 3.961, 19.939], [7.978, 6.757, 12.072], [1.912, 10.171, 6.683], [0.801, 6.593, 8.322], [9.848, 1.529, 6.086], [2.414, 9.244, 12.056], [0.951, 3.746, 16.292], [3.828, 8.836, 5.517], [8.246, 0.69, 12.111], [4.62, 3.964, 6.19], [3.515, 5.495, 10.662], [5.359, 7.064, 11.466], [0.089, 7.725, 9.255], [3.237, 8.404, 8.036], [4.405, 0.288, 14.517], [0.838, 2.959, 12.579], [3.412, 6.481, 13.234], [1.752, 2.147, 11.614], [7.57, 10.186, 7.335], [8.272, 3.036, 13.499], [2.565, 8.672, 6.561], [9.58, 8.946, 11.882], [9.697, 3.078, 6.492], [5.798, 0.374, 15.36], [7.231, 8.903, 10.92], [6.896, 7.329, 11.013], [2.15, 1.126, 5.961], [9.974, 0.565, 7.399], [9.91, 5.659, 6.369], [6.497, 2.114, 6.722], [3.341, 4.017, 9.924], [7.138, 0.727, 6.151], [8.482, 9.942, 11.175], [8.919, 4.444, 6.84], [8.658, 4.427, 8.459], [4.135, 9.626, 8.664], [7.316, 4.75, 9.319], [5.305, 8.764, 9.263], [4.314, 5.937, 12.086], [6.092, 4.233, 8.337], [1.076, 0.791, 10.93], [2.488, 2.455, 6.857], [8.942, 10.105, 8.217], [6.124, 3.7, 6.793], [1.508, 7.546, 6.079], [8.492, 1.073, 5.306], [6.992, 6.354, 9.618], [8.786, 0.121, 9.728], [9.969, 6.841, 10.444], [3.309, 4.565, 8.323], [6.03, 0.002, 5.205], [0.724, 1.404, 5.229], [4.697, 3.208, 10.302], [4.246, 2.586, 21.842], [5.996, 3.703, 22.123], [0.749, 5.113, 21.641], [5.989, 5.074, 23.592], [2.55, 6.507, 19.605], [7.786, 0.143, 19.592], [7.681, 5.338, 19.454], [7.748, 1.12, 23.233], [7.746, -0.137, 21.651], [2.474, 1.223, 19.926], [2.495, 10.324, 23.605], [5.963, 2.596, 18.166], [7.743, 7.837, 21.834], [7.777, 9.251, 18.156], [2.462, 9.211, 19.932], [2.218, 2.687, 16.279], [2.458, 7.992, 18.116], [4.192, 0.068, 19.561], [0.753, 5.464, 19.515], [2.547, 2.611, 18.448], [4.234, 5.114, 21.642], [9.434, 2.702, 18.27], [9.499, 3.702, 22.126], [9.492, 5.076, 23.593], [6.05, 1.241, 19.65], [6.014, 6.538, 19.755], [9.501, 10.324, 23.603], [5.996, 10.324, 23.606], [5.993, 8.954, 22.133], [4.28, 5.337, 19.481], [4.243, -0.138, 21.649], [3.162, 1.701, 12.281], [0.748, 2.587, 21.844], [4.239, 6.365, 23.227], [2.496, 3.704, 22.13], [0.731, 0.125, 19.559], [0.748, -0.136, 21.645], [0.742, 7.838, 21.837], [6.0, 2.267, 23.653], [2.488, 7.517, 23.656], [9.564, 3.989, 19.872], [4.374, 6.711, 17.848], [7.898, 1.413, 17.824], [4.247, 1.117, 23.233], [5.73, 1.808, 16.153], [9.382, 6.488, 19.622], [4.25, 9.21, 18.065], [2.499, 2.266, 23.66], [5.994, 7.514, 23.655], [2.548, 7.68, 16.036], [9.446, 1.278, 19.822], [7.741, 6.367, 23.222], [7.661, 3.93, 18.005], [7.739, 5.113, 21.637], [5.954, 8.054, 18.388], [9.494, 8.955, 22.129], [0.748, 1.115, 23.233], [0.986, 4.183, 17.896], [5.97, 9.234, 20.018], [9.571, 8.011, 18.221], [7.75, 2.588, 21.839], [9.489, 7.516, 23.654], [0.722, 9.333, 17.973], [2.505, 3.994, 19.979], [2.492, 8.955, 22.13], [4.241, 7.837, 21.843], [7.569, 6.772, 17.697], [4.28, 3.965, 17.958], [2.493, 5.075, 23.604], [9.497, 2.267, 23.66], [9.549, 9.213, 19.975], [0.742, 6.368, 23.227], [1.283, 4.916, 15.25], [3.803, 2.584, 14.685], [4.489, 10.38, 12.288], [4.63, 6.75, 8.989], [4.144, 1.462, 18.096], [8.528, -0.042, 16.216], [0.709, 6.808, 17.976], [0.717, 1.629, 18.145], [9.319, 8.348, 16.109], [7.102, 0.679, 14.316], [3.619, 5.822, 15.774], [1.702, 7.84, 13.953], [9.976, 3.105, 16.16], [7.584, 7.298, 15.508], [6.353, 9.498, 16.014], [10.104, 4.262, 13.738]]}, "run_times": ["melt and quench of 2 cells with the learned potential PET-MAD, 64 runs (160 atoms): 2,418 to 5,605 s each on 4 vCPUs (AMD EPYC, Intel Xeon).", "r²SCAN relaxation, 128 runs (160 atoms): 101 to 1,026 s each on 16 vCPUs (AMD EPYC, Intel Xeon).", "HSE06 single point, 4 runs (160 atoms): 413 to 654 s each on 16 vCPUs (AMD EPYC)."]}